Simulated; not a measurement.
{"material": "amorphous Zr₉₀La₁₀ oxynitride with 50% N", "family": "amorphous high-κ oxides", "design": {"base": "Zr", "second": "La", "second_percent": 10, "third": null, "third_percent": 0, "fourth": null, "fourth_percent": 0, "nitrogen": 50}, "nominal_atomic_percent": {"La": 3.91, "N": 30.47, "O": 30.47, "Zr": 35.16}, "method": "One cell of this glass, which learned potentials quenched from the melt and DFT then relaxed. One cell's values scatter about the glass's. Springs kept the hot anions from pairing. So fast a quench leaves more disorder than a real glass has, and the composition may really crystallise or unmix. VASP then calculated the cells in r²SCAN+rVV10 at one k-point, without spin. A cell counts as relaxed if no force is over 0.15 eV/Å. A learned potential proposes how the ions follow a strain or a field, and directions in which it slides are pinned. That can leave one cell's modulus a fifth too high. The moduli are Voigt's averages, an upper bound. Neighbours are counted within 1.32 times the cation's usual distance to its three nearest anions, and their means are over the cations. The mean bond length averages each kind of bond's median. The formation energy is from the elements' crystals and molecules, whose runs had their own cutoff and k-meshes, with no correction. The electrons' responses are plain r²SCAN's. The spectrum is of independent electrons on a finer mesh, with the empty bands raised by HSE06's shift. Tauc's line is fitted where α is 30,000 to 200,000 per cm, and no gap is given where it ends well below the cells' lowest transitions. The index is at 633 nm, from ε∞ in a finite field, with that spectrum's dispersion.", "check_against_measurements": {"summary": "Against measurements on dense films and bulk glasses of oxides and oxynitrides, this method's mean error, and its root-mean-square error in a change, were: density 1% low and 5% (45 cases); Young's modulus 18% low and 21% (29 cases); index 1% high and 3% (34 cases); dielectric constant κ 3% low and 37% (76 cases); Tauc gap 13% low and 23% (31 cases, and 1 with no value). Over amorphous materials of all sorts, they were 1% high and 2% for 50 bond lengths, and 1% high and 13% for 53 coordination numbers. No formation energy or thermal conductivity was compared.", "properties": {"density": {"bar": "met", "least_change_taken_as_resolved": "12%"}, "Young's modulus": {"bar": "missed, with an error in a change of 21% (23% among films), against a bar of 11% and 64% for predicting no change", "least_change_taken_as_resolved": "26%"}, "refractive index": {"bar": "missed, with an error in a change of 4.1% among films, against a bar of 3.5% and 19% for predicting no change", "least_change_taken_as_resolved": "7%"}, "dielectric constant κ": {"bar": "missed, with an error in a change of 37% (45% among films), against a bar of 15% and 90% for predicting no change", "least_change_taken_as_resolved": "57%"}, "Tauc gap": {"bar": "missed, with an error in a change of 23%, against a bar of 9% and 39% for predicting no change", "least_change_taken_as_resolved": "26%"}, "mean bond length": {"bar": "missed, with an error in a change of 2.7% among films, against a bar of 2% and 22% for predicting no change", "least_change_taken_as_resolved": "4%"}, "mean coordination number": {"bar": "missed, with an error in a change of 13% (15% among films), against a bar of 10% and 69% for predicting no change", "least_change_taken_as_resolved": "17%"}}}, "known_limit": "In the comparison with measurements, five of nine films with much La or Zr had a calculated κ of 1.6 to 1.8 times the measured one, though two of LaLuO₃ had a third too little. So a rise in κ that comes from adding either may not be real.", "atoms_in_the_cell": {"La": 4, "N": 30, "O": 29, "Zr": 34}, "density_g_per_cm3": 5.699, "youngs_modulus_gpa": 145.869, "mean_coordination": 6.026, "mean_bond_length_angstrom": 2.225, "formation_energy_ev_per_atom": -2.612, "static_dielectric_constant": 31.03, "refractive_index": 2.604, "tauc_gap_ev": 2.849, "bulk_modulus_gpa": 124.934, "shear_modulus_gpa": 55.871, "electronic_dielectric_constant": 6.261, "hse06_gap_between_levels_at_gamma_ev": 3.102, "failures": [], "structure_from_the_learned_potential": {"cubic_cell_side_angstrom": 10.981, "positions_angstrom": {"La": [[4.613, 3.853, 7.726], [1.361, 10.539, 9.357], [4.14, 3.364, 3.385], [2.676, 0.772, 5.578]], "N": [[2.263, 4.57, 7.474], [10.495, 3.95, 6.793], [9.475, 8.928, 5.254], [10.445, 7.583, 2.928], [4.292, 7.94, 4.252], [8.372, 2.914, 5.126], [8.89, 1.783, 1.893], [2.257, 6.412, 0.922], [8.482, 7.736, 7.651], [2.868, 8.482, 9.296], [5.887, 7.202, 10.598], [6.382, 2.453, 3.383], [7.589, 7.914, 1.885], [2.038, 6.18, 3.748], [4.27, 1.548, 1.453], [0.119, 6.956, 8.595], [10.269, 0.685, 4.436], [8.668, 10.626, 7.645], [5.947, 8.084, 7.548], [7.283, 3.964, 0.965], [1.671, 3.729, 1.624], [9.627, 10.109, 2.068], [1.25, 9.788, 5.361], [3.44, 7.792, 6.78], [8.504, 4.894, 8.774], [6.791, 8.037, 4.836], [1.71, 2.961, 4.658], [4.583, 8.801, 1.556], [6.007, 1.878, 10.198], [2.854, 2.654, 9.56]], "O": [[7.665, 5.533, 3.179], [5.365, 10.268, 9.755], [9.099, 6.01, 5.488], [3.371, 5.734, 9.529], [0.044, 9.347, 7.799], [4.097, 5.05, 5.405], [2.092, 8.895, 2.872], [0.28, 1.324, 0.286], [1.501, 0.501, 2.782], [3.179, 0.034, 7.826], [8.627, 7.408, 10.246], [1.128, 6.692, 6.126], [4.88, 5.53, 2.176], [0.486, 4.217, 9.848], [5.996, 10.888, 7.122], [7.947, 10.158, 10.313], [10.528, 9.54, 10.64], [10.234, 6.073, 0.798], [10.36, 3.742, 3.25], [6.98, 2.546, 7.511], [5.929, 4.764, 9.364], [0.587, 1.355, 6.993], [2.822, 10.679, 0.088], [7.061, 10.789, 4.726], [4.667, 2.299, 5.666], [6.701, 10.703, 1.939], [6.506, 5.464, 6.834], [4.263, 10.747, 3.858], [8.646, 1.735, 9.794]], "Zr": [[7.409, 9.263, 6.458], [9.564, 8.147, 1.117], [2.325, 8.072, 5.077], [2.122, 6.747, 8.088], [6.326, 1.707, 1.423], [0.928, 3.208, 8.079], [2.042, 4.856, 5.434], [5.708, 9.313, 3.523], [6.569, 1.699, 5.559], [8.204, 3.574, 3.039], [4.064, 1.196, 10.367], [7.048, 0.551, 8.823], [3.512, 7.062, 2.577], [8.537, 7.308, 3.925], [2.304, 4.298, 10.723], [9.317, 9.042, 8.99], [8.382, 4.369, 6.69], [8.573, 0.31, 3.317], [7.388, 3.481, 9.939], [3.737, 7.384, 10.678], [6.386, 9.07, 0.405], [6.647, 5.933, 1.341], [3.201, 10.594, 2.067], [10.372, 10.601, 6.307], [0.205, 9.625, 3.476], [10.6, 2.673, 5.175], [0.478, 2.187, 2.153], [10.053, 5.78, 9.765], [5.231, 6.941, 5.873], [6.957, 6.592, 8.732], [9.461, 0.521, 0.315], [0.747, 5.675, 2.204], [10.191, 7.36, 6.598], [4.344, 9.355, 8.046]]}}, "structure_relaxed_by_dft": {"cubic_cell_side_angstrom": 10.978, "positions_angstrom": {"La": [[4.604, 3.859, 7.732], [1.366, 10.542, 9.326], [4.104, 3.384, 3.324], [2.685, 0.778, 5.582]], "N": [[2.237, 4.562, 7.463], [10.432, 3.844, 6.83], [9.479, 8.912, 5.269], [10.474, 7.615, 2.916], [4.305, 7.927, 4.236], [8.351, 2.9, 5.079], [8.893, 1.805, 1.881], [2.216, 6.401, 0.926], [8.464, 7.761, 7.651], [2.868, 8.462, 9.286], [5.876, 7.229, 10.582], [6.355, 2.459, 3.371], [7.571, 7.973, 1.913], [2.031, 6.187, 3.757], [4.25, 1.573, 1.414], [0.09, 6.932, 8.62], [10.288, 0.704, 4.46], [8.695, 10.61, 7.667], [5.956, 8.09, 7.522], [7.261, 3.964, 0.959], [1.721, 3.721, 1.664], [9.622, 10.128, 2.078], [1.256, 9.776, 5.352], [3.443, 7.769, 6.782], [8.495, 4.92, 8.78], [6.795, 8.032, 4.824], [1.703, 2.956, 4.657], [4.564, 8.797, 1.533], [6.001, 1.885, 10.163], [2.841, 2.658, 9.518]], "O": [[7.647, 5.551, 3.147], [5.395, 10.265, 9.731], [9.087, 5.98, 5.497], [3.349, 5.715, 9.523], [0.045, 9.297, 7.801], [4.113, 5.038, 5.399], [2.096, 8.895, 2.845], [0.307, 1.335, 0.295], [1.518, 0.503, 2.781], [3.237, 0.045, 7.849], [8.613, 7.4, 10.254], [1.117, 6.685, 6.138], [4.85, 5.54, 2.119], [0.485, 4.194, 9.878], [6.042, 10.909, 7.09], [7.961, 10.167, 10.318], [10.538, 9.554, 10.639], [10.145, 6.033, 0.86], [10.354, 3.776, 3.233], [6.993, 2.578, 7.474], [5.922, 4.783, 9.376], [0.655, 1.265, 7.131], [2.833, 10.677, 0.068], [7.071, 10.78, 4.699], [4.645, 2.287, 5.683], [6.668, 10.717, 1.928], [6.492, 5.462, 6.84], [4.265, 10.74, 3.849], [8.651, 1.75, 9.794]], "Zr": [[7.431, 9.265, 6.438], [9.544, 8.162, 1.135], [2.335, 8.056, 5.081], [2.091, 6.737, 8.098], [6.299, 1.721, 1.422], [0.937, 3.173, 8.107], [2.073, 4.842, 5.432], [5.728, 9.312, 3.499], [6.534, 1.68, 5.535], [8.193, 3.598, 3.018], [4.057, 1.202, 10.318], [7.07, 0.545, 8.817], [3.485, 7.08, 2.57], [8.539, 7.305, 3.944], [2.314, 4.282, 10.751], [9.335, 9.027, 9.003], [8.345, 4.3, 6.709], [8.592, 0.344, 3.323], [7.382, 3.49, 9.929], [3.731, 7.361, 10.678], [6.382, 9.092, 0.389], [6.64, 5.936, 1.33], [3.203, 10.579, 2.042], [10.4, 10.593, 6.327], [0.24, 9.65, 3.467], [10.566, 2.701, 5.132], [0.507, 2.198, 2.163], [10.042, 5.748, 9.818], [5.258, 6.927, 5.864], [6.958, 6.604, 8.729], [9.479, 0.541, 0.308], [0.715, 5.683, 2.229], [10.17, 7.319, 6.616], [4.351, 9.334, 8.055]]}}, "run_times": ["melt and quench on the learned potential PET-MAD-S 1.6 (with VASP's single points, to correct its pressure), 6 runs (95 to 100 atoms): 5,279 to 9,713 s each on 4 vCPUs (AMD EPYC).", "r²SCAN+rVV10 relaxation in VASP, 6 runs (95 to 100 atoms): 577 to 1,634 s each on 16 vCPUs (AMD EPYC, Intel Xeon).", "r²SCAN response to a field in VASP, 4 runs (97 to 100 atoms): 2,014 to 3,707 s each on 16 vCPUs (AMD EPYC, Intel Xeon).", "r²SCAN+rVV10 force constants in VASP, 4 runs (97 to 100 atoms): 648 to 979 s each on 16 vCPUs (AMD EPYC, Intel Xeon).", "r²SCAN+rVV10 elastic constants in VASP, 6 runs (95 to 100 atoms): 903 to 1,453 s each on 16 vCPUs (AMD EPYC, Intel Xeon).", "HSE06 levels in VASP, 4 runs (97 to 100 atoms): 395 to 538 s each on 16 vCPUs (AMD EPYC, Intel Xeon).", "r²SCAN optical spectrum in VASP, 4 runs (97 to 100 atoms): 706 to 1,297 s each on 16 vCPUs (AMD EPYC, Intel Xeon)."]}